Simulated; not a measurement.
{"formula": "CsBaPS4", "space_group": "Pnma", "property": "effective masses", "method": {"name": "r²SCAN+rVV10 without spin–orbit coupling or phonons, as the bare bands' conductivity masses, averaged over each edge's carriers at 300 K", "program": "The DFT code and BoltzTraP2 26.3.1", "known_error": "In our tests against HSE06 with spin–orbit coupling, r²SCAN's mean masses were 8% off for the electrons of 12 semiconductors and 13% off for the holes of nine, which were mostly too light."}, "notes": ["A carrier's mass is the harmonic mean over directions.", "The distance to the next band is the least at one k-point, among the states within 0.1 eV of the edge.", "Coordinates of k are in the reciprocal axes of the conventional cell.", "The remaining notes are on the crystal's structure and ground state.", "The gap in r²SCAN+rVV10 is typically 20 to 30% too narrow, by our tests."], "values": {"electron_mass_mₑ": 0.67, "electron_masses_by_direction_mₑ": {"along b": 0.56, "along c": 0.65, "along a": 0.9}, "electron_density_of_states_mass_mₑ": 0.66, "effective_density_of_conduction_states_at_300_K_per_cm3": 1.4e+19, "conduction_bottom_at": "Γ", "distance_to_the_next_conduction_band_eV": 0.34, "hole_mass_mₑ": 1.4, "hole_masses_by_direction_mₑ": {"along b": 0.63, "along a": 1.7, "along c": 17}, "hole_density_of_states_mass_mₑ": 3.0, "effective_density_of_valence_states_at_300_K_per_cm3": 1.3e+20, "valence_top_at": "near k = (0, 0, 0.39)", "distance_to_the_next_valence_band_eV": 0.0}, "structure": {"cell": {"a": 11.618, "b": 6.809, "c": 10.032}, "sites": [["Cs", "4c", 0.0692, 0.25, 0.1387], ["Ba", "4c", 0.1515, 0.25, 0.5979], ["P", "4c", 0.3226, 0.25, 0.8834], ["S", "4c", 0.4104, 0.25, 0.0603], ["S", "4c", 0.4296, 0.25, 0.7212], ["S", "8d", 0.2226, 0.0041, 0.8704]], "relaxed_in": "r²SCAN+rVV10", "starting_structure": "a calculated one from the Materials Project"}, "ground_state": {"method": "r²SCAN+rVV10", "program": "dft", "energy_above_hull_meV_per_atom": 0, "magnetic_order": "none"}, "run_times": {"this_property": ["r²SCAN+rVV10 single point with band energies, 6 runs (28 atoms, 12 k-points): from 13 s (bands at 20 k-points) to 72 s (bands at 320 k-points) on 16 vCPUs (AMD EPYC), summing to 4.2 min.", "r²SCAN+rVV10 single point with band energies (28 atoms, 12 k-points, bands at 1 k-point): 27 s on 4 vCPUs (AMD EPYC).", "BoltzTraP2, band interpolation and Boltzmann transport (28 atoms, 8 bands, 381 irreducible k-points): 6 s on 4 vCPUs (AMD EPYC).", "Together these used 70 vCPU-minutes."]}}